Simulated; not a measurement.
{"formula": "Ru(HF2)F4", "space_group": "P-1", "property": "effective masses", "method": {"name": "r²SCAN+rVV10 without spin–orbit coupling or phonons, as the bare bands' conductivity masses, averaged over each edge's carriers at 300 K", "program": "The DFT code and BoltzTraP2 26.3.1"}, "notes": ["A carrier's mass is the harmonic mean over directions.", "The distance to the next band is the least at one k-point, among the states within 0.1 eV of the edge.", "The moments are held in their order, which a real crystal may have lost at 300 K. Another order, even of nearly the same energy, can halve or double a heavy mass.", "Values are capped at 50 mₑ. A heavier mass is only rough, and the interpolation's noise can make it far too light.", "The remaining notes are on the crystal's structure and ground state.", "Without a U, the gap in r²SCAN+rVV10 of a compound with moments on an open d shell can be several times too narrow.", "r²SCAN+rVV10 can choose the wrong magnetic order, or give one to a crystal that really has none."], "caution": "Some of these results are doubtful; see the notes after them.", "structure": {"cell": {"a": 4.925, "b": 4.874, "c": 5.084, "alpha": 90.66, "beta": 114.3, "gamma": 119.7}, "sites": [["Ru", "1a", 0, 0, 0], ["H", "1f", 0.5, 0, 0.5], ["F", "2i", 0.1258, 0.3779, 0.2322], ["F", "2i", 0.1929, 0.2365, 0.7749], ["F", "2i", 0.4554, 0.0657, 0.277]], "relaxed_in": "r²SCAN+rVV10", "starting_structure": "a calculated one from the Alexandria database"}, "values": {"electron_mass_mₑ": "over 50", "electron_masses_by_direction_mₑ": {"at 10° from [101]": 42, "at 13° from [10−1]": "over 50", "at 16° from the normal to the ac plane": "over 50"}, "electron_density_of_states_mass_mₑ": 28, "effective_density_of_conduction_states_at_300_K_per_cm3": 3.8e+21, "distance_to_the_next_conduction_band_of_its_spin_eV": 0.01, "hole_mass_mₑ": 29, "hole_masses_by_direction_mₑ": {"at 18° from the normal to the ab plane": 18, "at 11° from [110]": 24, "at 20° from [1−10]": "over 50"}, "hole_density_of_states_mass_mₑ": 19, "effective_density_of_valence_states_at_300_K_per_cm3": 2.1e+21, "distance_to_the_next_valence_band_of_its_spin_eV": 0.38}, "ground_state": {"method": "r²SCAN+rVV10", "program": "dft", "energy_above_hull_meV_per_atom": 24, "magnetic_order": "antiferromagnetic"}, "notes_on_the_results": {"notes": ["Electrons: 42.1 mₑ at 10° from [101], 73 at 13° from [10−1] and 110 at 16° from the normal to the ac plane, with a harmonic mean of 65. Their density-of-states mass, with all bands and valleys, is 28.2 mₑ. At the edge's own wavevector, the next band of its spin lies 0.20 eV higher. Among the states within 0.1 eV of the edge, that vertical distance falls to about 0.01 eV.", "Holes: 17.6 mₑ at 18° from the normal to the ab plane, 24.4 at 11° from [110] and 130 at 20° from [1−10], with a harmonic mean of 28.5. Their density-of-states mass, with all bands and valleys, is 19.0 mₑ. At the edge's own wavevector, the next band of its spin lies 0.66 eV lower. Among the states within 0.1 eV of the edge, that vertical distance falls to about 0.38 eV.", "The gap of these bands, 1.54 eV, is well under HSE06's, 3.17, so their edges may be other states than the real ones, or have other shapes.", "The magnetic cell is twice as large as the crystal's primitive cell. That folds the bands, so the next band can be the same one, brought from another wavevector.", "The remaining notes are on the crystal's structure and ground state.", "The ground state leaves out spin–orbit coupling, which is strong on Ru, and can change or remove the moments, and with them the order and any gap."], "on_the_method": {"known_error": "We have no test on magnets or on bands as narrow as its electrons' and holes', whose masses depend strongly on the functional, and whose real carriers often hop as small polarons."}}, "run_times": {"this_property": ["r²SCAN+rVV10 single point with band energies, 4 runs (16 atoms, 224 k-points, spin-polarised): from 15 s (bands at 320 k-points) to 44 s (bands at 146 k-points) on 16 vCPUs, summing to 2.1 min.", "BoltzTraP2, band interpolation and Boltzmann transport (16 atoms, 8 bands, 259 irreducible k-points): 5 s on 4 vCPUs (AMD EPYC).", "Together these used 34 vCPU-minutes."]}}